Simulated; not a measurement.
{"formula": "CuAu6Sn", "space_group": "P4/mmm", "property": "electric field gradients and quadrupole couplings", "method": {"name": "r²SCAN", "program": "dft", "known_error": "These runs use's own PAW data, which differ from the ground state's."}, "notes": ["The gradients are for atoms at rest. Vzz is the tensor's principal value of largest size. A coupling is the size of eQVzz/h, for the isotope's tabulated quadrupole moment Q (Stone, IAEA, INDC(NDS)-0833, 2021). A site's number counts its element's sites in the structure's order.", "Spin–orbit coupling is left out, which can move the gradients at and beside Au and Sn. In our tests it moved some heavy elements' by next to nothing, and Bi's in Bi₂Se₃ by over half."], "caution": "Some of these results are doubtful; see the notes after them.", "values": {"sites": {"Cu": {"Vzz_1e21_V_per_m2": 0.7, "asymmetry": 0.0, "isotope": "63Cu", "quadrupole_coupling_size_MHz": 3.73, "highest_NQR_line_MHz": 1.87}, "Au1": {"Vzz_1e21_V_per_m2": -1.95, "asymmetry": 0.0, "Vzz_axis": "along c", "isotope": "197Au", "quadrupole_coupling_size_MHz": 25.8, "highest_NQR_line_MHz": 12.9}, "Au2": {"Vzz_1e21_V_per_m2": -7.88, "asymmetry": 0.0, "Vzz_axis": "along c", "isotope": "197Au", "quadrupole_coupling_size_MHz": 104, "highest_NQR_line_MHz": 52.1}, "Au3": {"Vzz_1e21_V_per_m2": -7.77, "asymmetry": 0.06, "Vzz_axis": "at right angles to c", "isotope": "197Au", "quadrupole_coupling_size_MHz": 103, "highest_NQR_line_MHz": 51.4}, "Sn": {"Vzz_1e21_V_per_m2": 2.42, "asymmetry": 0.0}}}, "structure": {"cell": {"a": 4.168, "c": 8.084}, "sites": [["Cu", "1a", 0, 0, 0], ["Au", "1c", 0.5, 0.5, 0], ["Au", "1d", 0.5, 0.5, 0.5], ["Au", "4i", 0, 0.5, 0.2333], ["Sn", "1b", 0, 0, 0.5]], "relaxed_in": "r²SCAN", "starting_structure": "a calculated one from the Alexandria database"}, "ground_state": {"method": "r²SCAN", "program": "dft", "energy_above_hull_meV_per_atom": 67, "magnetic_order": "none"}, "notes_on_the_results": {"notes": ["By Löwdin's projections in the DFT code, Au1's d orbitals hold 9.75 electrons, and dxy + dx²−y² − (dxz + dyz)/2 − dz² is +0.02, with z along the axis of Vzz; Au2's d orbitals hold 9.73 electrons, and dxy + dx²−y² − (dxz + dyz)/2 − dz² is −0.05, with z along the axis of Vzz; Au3's d orbitals hold 9.75 electrons, and dxy + dx²−y² − (dxz + dyz)/2 − dz² is −0.01, with z along the axis of Vzz. These counts move charge from anions to cations, so they compare only between sites with like neighbours, and to about 0.03 electron. A positive imbalance makes Vzz more positive, but uneven p orbitals, which aren't counted, often outweigh it.", "The gradient at Au1, Au2 and Au3 is less sure than the known error says. Those of linear gold(I) were 11 to 38% too small, and those of square-planar gold(III) up to 1.9 mm/s off, most of all where the measured one is near zero.", "At Cu and Sn, a coarser mesh of k-points may change the gradient by up to a quarter, or by 0.04 × 10²¹ V/m² where it is small."]}, "run_times": {"this_property": ["r²SCAN single point with electric field gradients (8 atoms, 2,744 k-points): 45 s on 4 vCPUs (Intel Xeon).", "r²SCAN single point with electric field gradients on a coarser k-mesh as a check (8 atoms, 1,280 k-points): 29 s on 4 vCPUs (Intel Xeon).", "r²SCAN single point (8 atoms, 600 k-points): 30 s on 4 vCPUs (Intel Xeon).", "Together these used 6.9 vCPU-minutes."]}}